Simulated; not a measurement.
{"formula": "Ba3Ga2ZrO8", "space_group": "P-3m1", "property": "Bader charges", "method": {"name": "r²SCAN, with Bader's analysis of the density", "program": "our DFT code", "known_error": "In our tests on over 100 crystals, our DFT code's and VASP's mean charges of an element differed by 0.01 e in the median, and by about 0.3 e at most, in perchlorates, where our DFT code's match a calculation with all the electrons."}, "notes": ["Sites are numbered by element in the order of the structure's list, and are given only where an element's atoms differ by 0.05 e or more.", "A Bader charge is not an oxidation state: in a salt it's usually smaller, and in an alloy it also counts how the atoms share the space.", "Our own script averages the atoms' charges, and gives any maximum of the density on a bond between two like atoms of a non-metal or metalloid to those atoms.", "The remaining notes are on the crystal's structure and ground state.", "The gap in r²SCAN is typically 20 to 30% too narrow, by our tests."], "values": {"mean_charges_e": {"Ba": 1.58, "Ga": 1.87, "Zr": 2.65, "O": -1.39}, "charges_of_unlike_sites_e": {"Ba1": 1.64, "Ba2": 1.56}, "mean_basin_volumes_Å3": {"Ba": 23.6, "Ga": 8.8, "Zr": 9.8, "O": 15.2}}, "structure": {"cell": {"a": 5.83, "c": 7.465}, "sites": [["Ba", "1a", 0, 0, 0], ["Ba", "2d", "1/3", "2/3", 0.3352], ["Ga", "2d", "1/3", "2/3", 0.7774], ["Zr", "1b", 0, 0, 0.5], ["O", "2d", "1/3", "2/3", 0.0143], ["O", "6i", 0.1661, 0.8339, 0.6682]], "relaxed_in": "r²SCAN", "starting_structure": "a calculated one from the Alexandria database"}, "ground_state": {"method": "r²SCAN", "program": "our DFT code", "energy_above_hull_meV_per_atom": 44, "magnetic_order": "none"}, "run_times": {"this_property": ["Our DFT code, r²SCAN single point with Bader charges (14 atoms, 240 k-points): 17 s on 4 vCPUs (AMD EPYC)."]}}